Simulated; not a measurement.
{"formula": "YWFe6Co5", "space_group": "Imm2", "property": "magnetic moments under pressure", "method": {"name": "r²SCAN, from cells of slightly less and more volume with the shape and atoms relaxed, at 0 K", "program": "dft", "known_error": "In our tests of r²SCAN on three strongly magnetic metals, the net moment's fall with pressure was within 12% of the measured one in two of them, but three times too small in YFe₂, and in 29 crystals whose d ln m/d ln V was 1 or more, another meta-GGA found no magnetic order in half, and typically differed by a factor of two in the rest."}, "notes": ["The values leave out spin–orbit coupling.", "The remaining notes are on the crystal's structure and ground state.", "r²SCAN puts the magnetic metals Cr, Fe and Co too low in energy beside many of their compounds, so one that has been made can seem unstable, most of all where that element is among its competing phases.", "r²SCAN can give a metal moments that are too large, or that the real one lacks, and can choose the wrong order."], "caution": "Some of these results are doubtful; see the notes after them.", "structure": {"cell": {"a": 4.699, "b": 8.557, "c": 8.439}, "sites": [["Y", "2a", 0, 0, 0], ["W", "2a", 0, 0, 0.3742], ["Fe", "2b", 0, 0.5, 0.2743], ["Fe", "2b", 0, 0.5, 0.7265], ["Fe", "8e", 0.2496, 0.249, 0.7545], ["Co", "2a", 0, 0, 0.6572], ["Co", "4d", 0, 0.2698, 0.5068], ["Co", "4d", 0, 0.3642, 0.0042]], "relaxed_in": "r²SCAN", "starting_structure": "a calculated one from the Materials Project"}, "values": {"log_moment_slope_with_log_volume": 0.66, "hydrostatic_bulk_modulus_GPa": 159}, "ground_state": {"method": "r²SCAN", "program": "dft", "energy_above_hull_meV_per_atom": 195, "magnetic_order": "ferromagnetic"}, "notes_on_the_results": {"notes": ["With 2% less and more volume (steps of 0.02 in ln V), and the shape and atoms relaxed, in the same magnetic order, the pressure changes by +3.29 and −3.09 GPa, which is a bulk modulus of 159 GPa. Each 1% of volume changes a by 0.25%, b by 0.38% and c by 0.38%.", "The integral of the spin density's size, which is 2.21 μB per atom, changes by −1.38% when squeezed and by +1.24% when stretched, so d ln m/d ln V is 0.66. The net moment changes by −0.266 and +0.193 μB per formula unit.", "Its elastic constants didn't settle whether the structure is mechanically stable, and these results are for it with its symmetry kept."]}, "run_times": {"this_property": ["r²SCAN relaxation in a fixed cell, 8 runs (13 atoms, 540 k-points, spin-polarised): from 52 s to 5.6 min (both of those: 4 steps) on 16 vCPUs, summing to 20 min."]}}